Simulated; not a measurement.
{"formula": "La2SnO5", "space_group": "Pbam", "property": "Mössbauer parameters", "of": {"nucleus": "119Sn"}, "method": {"name": "r²SCAN", "program": "dft", "known_error": "In our tests its isomer shifts missed 27 measured ones by 0.12 mm/s on average, and its splittings were typically a quarter off, and too large for tin(II)."}, "notes": ["The parameters are for atoms at rest. Velocities are for the γ ray of 23.87 keV. The splitting has the sign of eQVzz, for the excited level's tabulated quadrupole moment Q of −132 mb (Stone, IAEA, INDC(NDS)-0833, 2021).", "The isomer shift is against CaSnO₃ or SnO₂, from the density at the nucleus by a straight line that is fitted to the measured shifts of 27 sites. How well it ranks similar crystals hasn't been tested.", "Spin–orbit coupling is left out, which can move the gradients at and beside Sn. In our tests it moved some heavy elements' by next to nothing, and Bi's in Bi₂Se₃ by over half.", "The remaining notes are on the crystal's structure and ground state.", "The gap in r²SCAN is typically 20 to 30% too narrow, by our tests."], "structure": {"cell": {"a": 6.606, "b": 9.72, "c": 3.393}, "sites": [["La", "4g", 0.0582, 0.3322, 0], ["Sn", "2b", 0, 0, 0.5], ["O", "2d", 0, 0.5, 0.5], ["O", "4g", 0.1692, 0.0732, 0], ["O", "4h", 0.1455, 0.8111, 0.5]], "relaxed_in": "r²SCAN", "starting_structure": "a calculated one from the Open Quantum Materials Database"}, "values": {"sites": {"Sn": {"isomer_shift_mm_per_s": 0.31, "quadrupole_splitting_mm_per_s": -0.95, "Vzz_1e21_V_per_m2": 11.4, "asymmetry": 0.28, "Vzz_axis": "at 84° to its shortest bond (to O)"}}}, "ground_state": {"method": "r²SCAN", "program": "dft", "energy_above_hull_meV_per_atom": 80, "magnetic_order": "none"}, "notes_on_the_results": {"notes": ["By Löwdin's projections, Sn's valence shell holds 0.86 s and 1.48 p electrons, of which the p orbital along the axis of Vzz holds 0.47 electrons, and the two across it 0.51 each on average. These counts move charge from anions to cations, so they compare only between sites with like neighbours, and to about 0.03 electron. In our tests an imbalance of under 0.2 electron followed the gradient poorly. In a few test crystals an s electron was worth about +3.6 mm/s of shift, and a p electron −0.4."]}, "run_times": {"this_property": ["r²SCAN single point with electric field gradients (16 atoms, 180 k-points): 18 s on 4 vCPUs (AMD EPYC).", "r²SCAN single point (16 atoms, 180 k-points): 27 s on 4 vCPUs (AMD EPYC).", "Together these used 3.0 vCPU-minutes."]}}